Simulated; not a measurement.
{"formula": "Ca3CdS4", "space_group": "P4/mmm", "property": "band gap", "method": {"name": "HSE06, without phonons or spin–orbit coupling, but for the values that name the coupling", "program": "dft", "known_error": "In our tests on 150 semiconductors to which it gave 1 to 4 eV, HSE06 missed the measured gap by 0.3 eV on average, and was up to about 1 eV too narrow in ionic ones."}, "values": {"band_gap_eV": 2.55, "gap_type": "indirect", "valence_top_at": "X", "conduction_bottom_at": "Γ", "least_direct_gap_eV": 2.84, "least_direct_gap_at": "Γ", "band_gap_with_spin_orbit_eV": 2.55}, "structure": {"cell": {"a": 3.992, "c": 11.254}, "sites": [["Ca", "1a", 0, 0, 0], ["Ca", "2h", 0.5, 0.5, 0.2545], ["Cd", "1b", 0, 0, 0.5], ["S", "1c", 0.5, 0.5, 0], ["S", "1d", 0.5, 0.5, 0.5], ["S", "2g", 0, 0, 0.2549]], "relaxed_in": "r²SCAN", "starting_structure": "a calculated one from the Alexandria database"}, "ground_state": {"method": "r²SCAN", "program": "dft", "energy_above_hull_meV_per_atom": 34, "band_gap_eV": 2.11, "magnetic_order": "none"}, "notes_on_the_results": {"notes": ["Spin–orbit coupling doesn't change the gap in r²SCAN on this structure, and so is taken not to change HSE06's."]}, "run_times": {"this_property": ["HSE06 single point with band energies (8 atoms, 50 k-points, bands at 5 k-points): 13 s on 16 vCPUs (Intel Xeon).", "r²SCAN+SOC single point with band energies (8 atoms, 50 k-points, with a search for the band edges over many further k-points): 6 s on 16 vCPUs (Intel Xeon).", "Together these used 5.1 vCPU-minutes.", "Of these, the runs added for a study of the band edges with spin–orbit coupling (methods run: r²SCAN+SOC) used 96 vCPU-seconds.", "A calculation may also rest on runs that weren't added for it."]}}